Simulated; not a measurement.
{"formula": "AgAlO2", "space_group": "R-3m", "property": "point defect", "of": {"defect": "Be on Al's site"}, "method": {"name": "HSE06 supercell at one k-point, with the atoms held where r²SCAN left them after a search in PBEsol, and corrected for its size", "program": "VASP 6.6.1, with our DFT code for the band gap and the permittivities, and pydefect 0.10.1 for the correction", "known_error": "Only two deep acceptors' levels were checked, which were 0.06 and 0.13 eV deeper than measured."}, "notes": ["Charges from +1 to −1 were calculated, in a supercell of 72 atoms whose images lie 9.5 Å apart. There, at one mean-value k-point, away from Γ, VASP relaxed six defect structures with PBEsol, and then, with r²SCAN, the best at each charge that the defect held. A relaxation stops, often at its first step in the second functional, once it is predicted to gain under 4 meV more in the first or 8 meV in the second, and that gain is counted. One that runs out of steps may have up to 50 meV left. The size correction (after Kumagai and Oba) uses a static permittivity of 8.1 to 11.0 by axis.", "Only the nearest neighbours are listed, so longer bonds may be left out.", "The remaining notes are on the crystal's structure and ground state.", "r²SCAN puts Cu's and Ag's filled d levels too high, so such a compound's gap is typically 0.8 to 1.5 eV too narrow, and can close."], "caution": "Some of these results are doubtful; see the notes after them.", "structure": {"cell": {"a": 2.88, "c": 18.39}, "sites": [["Ag", "3a", 0, 0, 0], ["Al", "3b", 0, 0, 0.5], ["O", "6c", 0, 0, 0.1148]], "relaxed_in": "r²SCAN", "starting_structure": "a calculated one from the Materials Cloud three-dimensional crystals database, as copied in the data set Massive Atomic Diversity"}, "values": {"host_band_gap_eV": 2.8, "stable_charges": [0, -1], "transition_levels": [{"charges": "0/-1", "above_valence_band_eV": null, "below_conduction_band_eV": null}]}, "ground_state": {"method": "r²SCAN", "program": "our DFT code", "energy_above_hull_meV_per_atom": 0, "magnetic_order": "none"}, "notes_on_the_results": {"notes": ["VASP then ran HSE06 on two of the defect's structures and on the perfect cell, with the atoms held. Those are the states that were stable in r²SCAN or might become so, and the hybrid hasn't tested any other charge. The valence-band top is the perfect cell's highest level, moved by r²SCAN's step from its k-point to the true top, and the gap of 2.8 eV is HSE06's by our DFT code.", "A carrier is widely spread in the hybrid. In so small a cell its exchange with itself and the size correction then make its level too deep, so that isn't settled. In our tests such acceptors came out 0.15 to 0.35 eV deeper than measured.", "As the Fermi level rises through the gap, the defect's charge goes from 0 to −1. (0/−1) isn't settled, and came out 0.39 eV above the valence-band top and 2.41 eV below the conduction-band bottom. No positive state was found to be stable in the gap.", "Counting from the valence-band top, the study from r²SCAN's energies, in the same gap, has (0/−1) at 0.16 eV.", "At a charge of −1, it has 6 O at 1.84 to 1.96 Å, where Al had 6 O at 1.92 Å. At a charge of 0, with one unpaired electron and 45% of the atoms' spin on five Ag and two O, it has 6 O at 1.85 to 1.96 Å, where Al had 6 O at 1.92 Å.", "At a charge of 0 a carrier has a wide orbital, which in so small a cell gains up to 0.17 eV too much by exchange with itself, so it may be bound that much less.", "HSE06 often makes so wide a gap too narrow, by a few tenths of an eV or, in the widest, by over 2 eV, so levels may lie further from one edge or both than is given, and one just inside the true gap may be missed."]}, "run_times": {"this_property": ["Our DFT code, r²SCAN single point (4 atoms, 256 k-points): 3 s on 4 vCPUs (AMD EPYC).", "Our DFT code, HSE06 single point with band energies (4 atoms, 256 k-points, bands at 2 k-points): 15 s on 16 vCPUs (AMD EPYC).", "Our DFT code, r²SCAN single point with band energies (4 atoms, 400 k-points, bands at 4 k-points): 5 s on 4 vCPUs (AMD EPYC).", "Our DFT code, r²SCAN DFPT Γ-point phonons, permittivity and Born charges with their ground state (4 atoms, 256 k-points, 256-point k-mesh for the density and further k-points of its own for the field's response): 12 s on 4 vCPUs (AMD EPYC).", "pydefect, finite-size charge corrections, 6 runs: 2 to 3 s each on 4 vCPUs, summing to 15 s.", "Its runs, timed or not, include those on the perfect crystal, and the semilocal search for the defect's structures."]}}